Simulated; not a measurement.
{"subject": "Segregation of W in place of Al to the coincidence interface of Al3Sc(111) with O-terminated α-quartz SiO2(0001)", "series": ["Guests in place of Al at the coincidence interface of Al3Sc(111) with O-terminated α-quartz SiO2(0001), in which the guest changes", "W in place of Al at the interfaces of Al3Sc (L12), in which the other material or the faces that meet changes"], "method": "Plane-wave PAW r²SCAN, at a cutoff of 540 eV, with no spin–orbit coupling, zero-point energy or entropy. The periodic cell has 148 sites and one guest for every 0.87 nm² of the interface, 10.0 Å from its images. Its size is fixed, and its second interface, whose atoms are held, is 15.5 Å away across the Al3Sc. The learned potential PET-MAD proposed forms at the interface from 76 starts. r²SCAN relaxed 8 of those forms, mostly the likeliest to be lowest. The perfect crystal, in a cell of 108 sites, was searched likewise. Throughout, the perfect crystal included, the guest replaces one Al atom. It may prefer another sort of site, which isn't compared here. A guest beside a vacancy wasn't tried, and a large one may lie lower there. Nor was it tried on the sites of the SiO2 or inside that, where it may lie lower. Relaxations ran to 0.015 eV/Å, looser than the program's default, on 4 k-points with a Gaussian smearing of 0.25 eV. Each energy is a single point on 27 k-points, at a smearing of 0.15 eV, with a search for lower electronic states, extrapolated to no smearing. In those the program solves a few k-points and interpolates to the rest, which isn't its default, and the search's trials take a coarser mesh. The other cells' meshes are about as dense. The other methods are such single points on r²SCAN's lowest structures, scaled to their own volume of Al3Sc: PBEsol (510 eV, lengths × 0.9961) and RPBE (510 eV, lengths × 1.0128). Neighbours are an element's atoms up to 1.25 times as far as its nearest. A Bader charge is left out where the program warned that the basins are ill-defined. A segregation energy is a form's energy less that of the guest's lowest form in the perfect crystal, so a negative one means that the interface binds it. Whether the guest would dissolve or precipitate isn't tested.", "known_errors": "In our tests on 6 cases at interfaces, twice the area moved the lowest segregation energy by 0.04 eV on average (8% of the mean size, and at most 0.11 eV), and the change in the work of separation by 0.07 eV on average (8% of the mean size, and at most 0.18 eV). Harder searches on other potentials found a form over 0.05 eV lower, in the bulk or at the interface, in none of 20 random cases, and on the faces in 4 of 20. None of those tests had a compound wire or SiO2. ", "lab_check": "Too few measurements could be compared to pass or fail our segregation energies at interfaces. Against the only one, a loosely measured enthalpy at Al's interface with Al₂O₃, r²SCAN bound the guest too weakly, by 57% of the measured size.", "clean_interface": {"method": "r²SCAN", "surface_cells_of_wire_and_partner": [3, 4], "angle_between_their_shortest_lattice_vectors_deg": 30.0, "wire_strain_percent": 0, "partner_principal_strains_percent": [1.7, 1.7], "wire_thickness_A": 15.5, "partner_thickness_A": 10.6, "wire_atoms_in_a_full_layer": 12, "wire_atoms_added_at_the_interface": 8, "wires_outer_layers": [{"atoms": 8, "spacing_from_the_partners_first_layer_A": 1.27}], "pairs_across_the_interface": {"Al-O": {"shortest_A": 1.75, "within_2.24_A": {"pairs_per_nm2": 10.4, "mean_A": 1.86}}, "Al-Si": {"shortest_A": 2.98}, "Sc-O": {"shortest_A": 2.05, "within_2.83_A": {"pairs_per_nm2": 6.9, "mean_A": 2.21}}, "Sc-Si": {"shortest_A": 3.06, "within_3.37_A": {"pairs_per_nm2": 2.3, "mean_A": 3.07}}}, "parted_face": "The faces keep the interface's own arrangement or number of atoms, so they aren't both perfect.", "work_of_parting_one_layer_within_the_wire_J_m2": 2.08, "bonds_that_the_partners_bare_face_formed_A": {"O-O": [1.46, 1.61, 1.62]}, "partner": "Every layer of it has distorted, by 0.23 to 0.9 Å.", "found_by": "learned potentials' searches over translations and the number of the wire's formula units, with the lowest forms relaxed in r²SCAN. The orientation and termination were chosen, and the interface was kept sharp."}, "in_the_perfect_crystal": [{"form": "in place of Al", "r²SCAN": {"site_without_the_guest": {"neighbours": "4 Sc at a mean 2.89 Å and 8 Al at a mean 2.89 Å", "Voronoi_volume_A3": 17.1}, "guest_to_neighbours_A": {"Al": [2.79, 2.79, 2.79, 2.79, 2.8, 2.8, 2.8, 2.8], "Sc": [2.92, 2.92, 2.92, 2.92]}, "guest_Voronoi_volume_A3": 16.1, "largest_move_of_the_host_A": 0.1, "guest_Bader_charge_e": -2.03, "guest_Hirshfeld_moment_muB": 0.0}, "PBEsol": {"guest_Hirshfeld_moment_muB": 0.0}, "RPBE": {"guest_Hirshfeld_moment_muB": 0.0}}], "at_the_interface": [{"form": "in place of Al, 3.1 Å from the plane", "such_places_per_nm2": 1.15, "r²SCAN": {"site_without_the_guest": {"neighbours": "8 Al at a mean 2.91 Å, 4 Sc at a mean 2.88 Å and 4 O at a mean 4.44 Å", "Voronoi_volume_A3": 17.2}, "guest_off_that_site_A": 0.31, "guest_to_neighbours_A": {"Al": [2.59, 2.63, 2.77, 2.8, 2.85, 2.98, 3.0, 3.01], "Sc": [2.78, 2.91, 3.0, 3.04]}, "guest_Voronoi_volume_A3": 16.4, "largest_move_of_the_host_A": 0.32, "guest_Bader_charge_e": -2.24, "guest_Hirshfeld_moment_muB": 0.0, "segregation_energy_eV": -0.44}, "PBEsol": {"guest_Hirshfeld_moment_muB": 0.0}, "RPBE": {"guest_Hirshfeld_moment_muB": 0.0}}, {"form": "in place of Al, 2.9 Å from the plane", "such_places_per_nm2": 1.15, "r²SCAN": {"site_without_the_guest": {"neighbours": "8 Al at a mean 2.90 Å and 3 Sc at a mean 2.96 Å", "Voronoi_volume_A3": 18.4}, "guest_to_neighbours_A": {"Al": [2.58, 2.72, 2.77, 2.78, 2.78, 2.79, 2.91, 2.94], "Sc": [2.88, 2.96, 3.09]}, "guest_Voronoi_volume_A3": 16.8, "largest_move_of_the_host_A": 0.22, "guest_Bader_charge_e": -2.5, "guest_Hirshfeld_moment_muB": 0.0, "segregation_energy_eV": -0.39}}, {"form": "in place of Al, 3.1 Å from the plane", "such_places_per_nm2": 1.15, "r²SCAN": {"site_without_the_guest": {"neighbours": "8 Al at a mean 2.85 Å and 3 Sc at a mean 2.90 Å", "Voronoi_volume_A3": 17.4}, "guest_off_that_site_A": 0.31, "guest_to_neighbours_A": {"Al": [2.46, 2.61, 2.78, 2.79, 2.8, 2.85, 2.87, 2.88], "Sc": [2.93, 2.96, 2.98]}, "guest_Voronoi_volume_A3": 16.2, "largest_move_of_the_host_A": 0.25, "guest_Bader_charge_e": -2.37, "guest_Hirshfeld_moment_muB": 0.0, "segregation_energy_eV": -0.25}}, {"form": "in place of Al, 2.8 Å from the plane", "such_places_per_nm2": 1.15, "r²SCAN": {"site_without_the_guest": {"neighbours": "8 Al at a mean 2.94 Å and 3 Sc at a mean 2.94 Å", "Voronoi_volume_A3": 19.2}, "guest_to_neighbours_A": {"Al": [2.64, 2.71, 2.77, 2.8, 2.82, 2.87, 2.89, 2.98], "Sc": [2.92, 2.92, 3.06]}, "guest_Voronoi_volume_A3": 17.2, "largest_move_of_the_host_A": 0.31, "guest_Hirshfeld_moment_muB": 0.0, "segregation_energy_eV": -0.24}}, {"form": "in place of Al, 3.0 Å from the plane", "such_places_per_nm2": 1.15, "r²SCAN": {"site_without_the_guest": {"neighbours": "6 Al at a mean 2.87 Å and 4 Sc at a mean 2.90 Å", "Voronoi_volume_A3": 18.5}, "guest_to_neighbours_A": {"Al": [2.75, 2.76, 2.77, 2.85, 2.85, 2.92, 2.95], "Sc": [2.83, 2.91, 2.97, 3.06]}, "guest_Voronoi_volume_A3": 17.6, "largest_move_of_the_host_A": 0.84, "guest_Hirshfeld_moment_muB": 0.0, "segregation_energy_eV": -0.12}}, {"form": "in place of Al, 3.0 Å from the plane", "such_places_per_nm2": 1.15, "r²SCAN": {"site_without_the_guest": {"neighbours": "7 Al at a mean 2.90 Å, 4 Sc at a mean 2.95 Å and 1 O at a mean 3.46 Å", "Voronoi_volume_A3": 18.4}, "guest_to_neighbours_A": {"Al": [2.66, 2.78, 2.8, 2.81, 2.82, 2.84, 2.86], "Sc": [2.87, 2.91, 2.93, 3.03], "O": [3.64, 4.31]}, "guest_Voronoi_volume_A3": 17.0, "largest_move_of_the_host_A": 0.26, "guest_Bader_charge_e": -2.1, "guest_Hirshfeld_moment_muB": 0.0, "segregation_energy_eV": 0.32}}, {"form": "in place of Al, 2.9 Å from the plane (the roomiest site)", "such_places_per_nm2": 1.15, "r²SCAN": {"site_without_the_guest": {"neighbours": "6 Al at a mean 2.95 Å and 4 Sc at a mean 2.92 Å", "Voronoi_volume_A3": 20.9}, "guest_to_neighbours_A": {"Al": [2.75, 2.76, 2.77, 2.84, 2.86, 2.88], "Sc": [2.86, 2.87, 2.92, 2.94]}, "guest_Voronoi_volume_A3": 19.0, "largest_move_of_the_host_A": 0.2, "guest_Hirshfeld_moment_muB": 0.0, "segregation_energy_eV": 0.43}}, {"form": "in place of Al, 1.2 Å from the plane (the tightest site)", "such_places_per_nm2": 1.15, "r²SCAN": {"site_without_the_guest": {"neighbours": "2 O at a mean 1.86 Å", "Voronoi_volume_A3": 15.4}, "guest_off_that_site_A": 0.78, "guest_to_neighbours_A": {"O": [2.22, 2.27], "Al": [2.51, 2.53, 2.61, 2.69, 2.72], "Sc": [2.77]}, "guest_Voronoi_volume_A3": 15.0, "largest_move_of_the_host_A": 0.44, "guest_Hirshfeld_moment_muB": 0.52, "segregation_energy_eV": 0.86}}], "lowest_form": {"segregation_energy_eV": {"r²SCAN": -0.44, "PBEsol": -0.41, "RPBE": -0.35}, "agreement": "The methods agree on the sign. In r²SCAN, PBEsol and RPBE the interface binds the guest. They span 0.09 eV, or 20% of the largest."}, "cohesion": {"method": "The cell is parted between its two materials by 13 Å of vacuum, with a dipole correction, and relaxed. The change in the work of separation is the guest's energy on the faces less that in its lowest form at the interface (Rice and Wang's measure), so a positive one strengthens it and a negative one embrittles it. This is ideal brittle parting, with no plasticity, and it matters only as far as the guest gathers there. r²SCAN relaxed 3 of the potential's forms on the faces. The two materials stay joined at the cell's second interface.", "lab_check": "This sort missed its lab check, of the sign of a guest's effect on adhesion. With the guest in the lowest form that counted on either face, r²SCAN (in some cases r²SCAN+rVV10) had the right sign in 12 of 13 cases where it lowers a measured adhesion, and in 6 of 11 where it raises one (3 of 11 before we found values on oxides' faces unsound, and stopped counting them). With the guest kept on the wire's face those were 9 of 13 and 9 of 11. Most of the measurements are loose, and a bare face can be far more reactive than a real one.", "doubts": ["The bare oxygen-rich face is far more reactive than a real one, and the lowest way of pairing its oxygens wasn't searched for.", "Some of these results are doubtful; see the notes after them."], "with_the_guest_on_the_face_of_the_wire": {"form": "in place of Al, 2.4 Å beneath the outermost plane of the face of Al3Sc", "r²SCAN": {"site_without_the_guest": {"neighbours": "4 Sc at a mean 2.88 Å and 8 Al at a mean 2.91 Å", "Voronoi_volume_A3": 17.2}, "guest_to_neighbours_A": {"Al": [2.78, 2.81, 2.82, 2.83, 2.84, 2.85, 2.85, 2.85], "Sc": [2.79, 2.86, 2.92, 2.94]}, "guest_Voronoi_volume_A3": 16.3, "largest_move_of_the_host_A": 0.15, "guest_Bader_charge_e": -1.87, "guest_Hirshfeld_moment_muB": 0.0, "change_in_work_function_eV": -0.01, "segregation_energy_eV": -0.2}, "PBEsol": {"guest_Hirshfeld_moment_muB": 0.0}, "RPBE": {"guest_Hirshfeld_moment_muB": 0.0}, "change_in_work_of_separation_eV_per_guest": {"r²SCAN": 0.24, "PBEsol": 0.23, "RPBE": 0.25}, "at_this_coverage": {"r²SCAN": {"J_m2": 0.04, "percent_of_the_clean_work": 0.7}}, "agreement": "The methods agree on the sign. In r²SCAN, PBEsol and RPBE it raises the work of this parting, which may not be the easiest. They span 0.02 eV, or 8% of the largest."}, "with_the_guest_on_the_face_of_the_other_material": "No value is given. That parting may be the easier one.", "notes_on_the_results": {"doubts": ["In r²SCAN, PBEsol and RPBE, on the faces, the cell without the guest is magnetic, and the guest can change its moments.", "The clean Al3Sc parts more easily within itself, so this isn't where the joint would break, and its own atoms may also gain by staying on the other face.", "So its faces are metastable, and the value of a guest that disturbs them is unsure by up to about 3.8 eV."]}}, "structure": {"about": "The lowest form at the interface, relaxed in r²SCAN, in Å, from the guest outwards. The interface is normal to z.", "cell": [[8.669, 5.005, 0.0], [-8.669, 5.005, 0.0], [-0.989, 0.614, 26.076]], "atoms": "W 0.00 0.00 0.00; Al -1.47 1.13 1.80; Al -0.47 -1.47 2.13; Al 1.52 2.31 -0.24; Sc 1.64 0.39 2.22; Al -2.78 0.05 -0.30; Al -1.39 -2.49 -0.14; Sc 1.53 -2.46 -0.19; Al 1.50 -0.75 -2.46; Al 0.11 1.64 -2.51; Sc -1.37 2.65 -0.32; Al 3.00 -0.01 -0.21; Sc -1.35 -0.81 -2.60; O 0.88 -1.29 3.37; O -1.95 -1.44 3.34; Al 0.11 -3.31 -2.57; Al -2.82 1.71 -2.62; Al 2.97 1.70 -2.61; O -2.81 0.98 3.13; O 2.16 2.20 3.08; Al -0.90 3.74 2.23; Al -3.18 -2.57 2.28; Al 0.07 -4.93 -0.02; Sc -4.26 -2.47 -0.33; Al -4.23 2.55 -0.28; Si -2.62 -0.21 4.23; Al -2.78 -3.30 -2.60; Al -4.23 -0.79 -2.66; Al 2.97 -3.27 -2.60; Si 1.62 -2.43 4.26; O 0.66 1.43 4.96; Al 0.12 -1.64 -4.94; Al -1.33 0.88 -4.96; Sc 4.44 -0.77 -2.65; O 0.04 3.69 3.73; Sc 1.56 0.86 -4.94; Si 1.23 2.80 4.28; O 2.78 -3.11 3.32; Sc -3.93 2.65 2.54; Al -5.53 0.11 -0.31; O -1.74 0.44 5.42; Al 5.85 0.07 -0.19; Al -2.77 -1.61 -4.99; O 0.55 -3.56 4.74; Al 0.11 3.37 -4.94; Al 3.00 -1.62 -4.98; Si -0.43 1.10 6.11; Al -5.69 -1.69 1.87; O 2.23 -1.73 5.58; O -4.00 -0.75 4.85; O 5.07 1.38 3.63; Sc -1.33 -4.12 -4.97; Sc -4.22 0.90 -4.98; Al 1.56 -4.14 -4.95; Al 4.45 0.88 -4.99; O 2.16 3.57 5.34; O 4.60 -0.98 4.90; O 6.19 -0.89 3.05; Al -6.62 0.71 2.02; O 0.17 -0.03 7.08; Si 5.70 0.08 4.26; Si -0.50 -3.91 5.93; O -0.84 -2.51 6.67; Si 3.60 -1.15 6.19; Al 0.11 0.02 -7.32; O -0.70 2.46 6.95; Sc -7.14 -0.80 -2.55; O 3.38 0.30 6.83; Al -5.67 -1.63 -4.95; Al 7.33 -0.77 -2.61; Al -2.76 0.05 -7.35; Al 1.57 2.52 -7.28; Al -1.32 -2.47 -7.35; Sc -1.31 2.54 -7.33; Si -0.28 -1.43 7.74; Sc 1.56 -2.48 -7.31; Al 5.89 -1.62 -4.99; Al 3.03 0.02 -7.32; Si -5.11 -1.01 6.00; O -5.39 0.38 6.77; O -4.61 -2.16 7.02; O 4.18 -2.21 7.27; O 6.82 0.44 5.35; O 1.04 -2.03 8.42; Si -0.31 3.74 7.88; Sc -4.20 -2.45 -7.34; Al 0.10 -4.96 -7.32; Si 3.88 1.46 7.83; Al 4.47 -2.45 -7.37; O -3.34 0.65 8.32; O -1.42 -1.13 8.84; Al -5.65 0.04 -7.30; Si -4.74 1.32 7.91; Al 5.89 0.04 -7.37; O 0.94 3.42 8.86; O 2.78 1.58 9.00; Al 1.58 -0.80 -9.59; Al 0.13 1.67 -9.64; Si -2.51 -0.13 9.48; O -1.60 4.12 8.76; Sc -1.30 -0.86 -9.78; O 5.31 1.05 8.44; Al 3.01 1.73 -9.60; Si 1.76 -2.63 9.73; Al -2.77 1.73 -9.72; Al 0.20 -3.32 -9.80; Si 1.78 2.49 9.89; O -1.82 1.03 10.35; Al -2.76 -3.30 -9.73; Al 3.06 -3.32 -9.65; Al -4.23 -0.77 -9.75; Sc 4.47 -0.74 -9.84; O 0.74 1.55 10.71; O -5.73 1.39 9.20; O -3.50 -1.11 10.30; O 2.38 -1.45 10.60; O -8.56 0.02 6.98; O 0.64 -3.39 10.62; Si 6.01 0.06 9.52; O 4.91 -0.87 10.22; Si -0.76 1.71 11.34; O 2.68 3.40 10.90; Si 3.70 -0.84 11.31; Si -0.73 -3.35 11.46; Sc -7.11 -0.84 -9.58; Al -1.17 0.97 -11.88; Sc 1.65 0.84 -11.87; O -1.01 3.24 11.73; Al 7.39 -0.75 -9.72; Al 2.74 -1.73 -11.88; O 3.42 0.64 11.83; O -1.20 -1.99 12.20; Si -4.54 -1.24 11.52; Al -2.85 -1.51 -12.02; Al 0.19 -1.54 -12.46; O 6.74 1.03 10.60; Al 2.90 3.27 -11.90; Al 1.72 -4.25 -11.93; O -0.90 0.84 12.76; Sc -1.35 -4.04 -12.14; Sc -4.16 0.93 -12.23; Al 0.10 3.32 -12.68; O -4.45 0.08 12.46; O 4.10 -1.81 12.57; Al 4.41 0.71 -12.60; O -0.55 -4.29 12.82; O -4.02 -2.30 12.74; Al 6.10 -1.66 -12.10"}, "run_times": ["relaxations with the learned potential PET-MAD, which propose the guest's sites, 3 runs (108 to 148 atoms): 112 to 577 s each on 16 vCPUs (AMD EPYC, Intel Xeon).", "r²SCAN relaxation, 13 runs (108 to 148 atoms): 58 to 733 s each on 8 vCPUs (AMD EPYC, AMD EPYC 9755, Intel Xeon).", "r²SCAN single point, with a search for lower electronic states, in the DFT code, 2 runs (108 atoms): 312 to 462 s each on 8 vCPUs (AMD EPYC, AMD EPYC 9755).", "PBEsol stresses of the perfect crystal, for its lattice, in the DFT code (4 atoms): 5 s on 16 vCPUs (AMD EPYC).", "PBEsol single point, with a search for lower electronic states, in the DFT code, 2 runs (108 atoms): 146 to 202 s each on 8 vCPUs (AMD EPYC, AMD EPYC 9755).", "RPBE stresses of the perfect crystal, for its lattice, in the DFT code (4 atoms): 5 s on 16 vCPUs (AMD EPYC).", "RPBE single point, with a search for lower electronic states, in the DFT code, 2 runs (108 atoms): 171 to 217 s each on 8 vCPUs (AMD EPYC, Intel Xeon).", "r²SCAN single point, with a search for lower electronic states, in the DFT code, 2 runs (148 atoms): 32 to 56 s each on one H200.", "r²SCAN single point, with a search for lower electronic states, in the DFT code, 8 runs (148 atoms): 352 to 1,456 s each on 16 vCPUs (AMD EPYC, Intel Xeon).", "PBEsol single point, with a search for lower electronic states, in the DFT code (148 atoms): 184 s on 16 vCPUs (AMD EPYC).", "PBEsol single point, with a search for lower electronic states, in the DFT code, 2 runs (148 atoms): 16 to 32 s each on one H200.", "RPBE single point, with a search for lower electronic states, in the DFT code (148 atoms): 414 s on 16 vCPUs (AMD EPYC 9755).", "RPBE single point, with a search for lower electronic states, in the DFT code, 2 runs (148 atoms): 18 to 41 s each on one H200.", "r²SCAN relaxation (148 atoms): 34 s on one H200.", "r²SCAN relaxation, 4 runs (148 atoms): 492 to 1,388 s each on 16 vCPUs (AMD EPYC, Intel Xeon).", "r²SCAN single point, with a search for lower electronic states, in the DFT code, 2 runs (148 atoms): 647 to 835 s each on 32 vCPUs (AMD EPYC).", "PBEsol single point, with a search for lower electronic states, in the DFT code (148 atoms): 561 s on 32 vCPUs (Intel Xeon).", "RPBE single point, with a search for lower electronic states, in the DFT code (148 atoms): 340 s on 32 vCPUs (AMD EPYC)."]}